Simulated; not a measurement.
{"series": "Ions by the loss of F from SiF2X, in the gas", "what_changes": "the ligand X", "about": "These values are gathered from the members' own records, and the series may have further members that aren't given here. A pair of members is compared in the methods that have both. The methods disagree on it if two put it in opposite orders, each by more than any stated margin, and it's otherwise too close to tell if one is within that margin. Signs are counted likewise. A percentage is null where the mean size is within the margin. Agreement between methods doesn't show that they're right.", "quantities": [{"quantity": "the threshold at 0 K of dissociative attachment, with the electron on what is lost, in eV", "methods_and_checks": ["A threshold is the least energy that an electron has to bring for the parts at rest, with no barrier or resonance calculated, and a negative one means that the step gives out energy. Single points in PySCF, in a triple-zeta basis with diffuse functions (quadruple zeta for CCSD(T)), on ωB97X-D3(BJ) structures, with a shared spin–orbit shift and, unless the value is vertical, zero-point energy. A member may never have been made. Each ion has the lowest form that any start reached. Other isomers weren't searched for, and may lie lower. Thresholds of attachment aren't checked against measurements."], "members": [{"member": "e⁻ + SiCpF2 → SiCpF + F⁻ (X = Cp)", "ωB97M-V": 0.8, "PBE0-D3(BJ)": 1.03, "r²SCAN-D4": 1.23, "B2GP-PLYP-D3(BJ)": 0.98, "CCSD(T)": 1.04}, {"member": "e⁻ + SiHF2 → SiHF + F⁻ (X = H)", "ωB97M-V": 1.71, "PBE0-D3(BJ)": 2.01, "r²SCAN-D4": 2.21, "B2GP-PLYP-D3(BJ)": 1.89, "CCSD(T)": 1.84}, {"member": "e⁻ + SiMeF2 → SiMeF + F⁻ (X = Me)", "ωB97M-V": 1.68, "PBE0-D3(BJ)": 1.99, "r²SCAN-D4": 2.18, "B2GP-PLYP-D3(BJ)": 1.86, "CCSD(T)": 1.83}, {"member": "e⁻ + SiEtF2 → SiEtF + F⁻ (X = Et)", "ωB97M-V": 1.71, "PBE0-D3(BJ)": 2.01, "r²SCAN-D4": 2.2, "B2GP-PLYP-D3(BJ)": 1.88, "CCSD(T)": 1.85}, {"member": "e⁻ + Si(nPr)F2 → Si(nPr)F + F⁻ (X = nPr, propyl)", "ωB97M-V": 1.7, "PBE0-D3(BJ)": 2.0, "r²SCAN-D4": 2.19, "B2GP-PLYP-D3(BJ)": 1.86, "CCSD(T)": 1.83}, {"member": "e⁻ + Si(iPr)F2 → Si(iPr)F + F⁻ (X = iPr, isopropyl)", "ωB97M-V": 1.74, "PBE0-D3(BJ)": 2.03, "r²SCAN-D4": 2.22, "B2GP-PLYP-D3(BJ)": 1.89, "CCSD(T)": 1.87}, {"member": "e⁻ + Si(nBu)F2 → Si(nBu)F + F⁻ (X = nBu, butyl)", "ωB97M-V": 1.7, "PBE0-D3(BJ)": 2.0, "r²SCAN-D4": 2.19, "B2GP-PLYP-D3(BJ)": 1.87, "CCSD(T)": 1.84}, {"member": "e⁻ + Si(iBu)F2 → Si(iBu)F + F⁻ (X = iBu, isobutyl)", "ωB97M-V": 1.69, "PBE0-D3(BJ)": 1.99, "r²SCAN-D4": 2.18, "B2GP-PLYP-D3(BJ)": 1.85, "CCSD(T)": 1.81}, {"member": "e⁻ + Si(tBu)F2 → Si(tBu)F + F⁻ (X = tBu, tert-butyl)", "ωB97M-V": 1.75, "PBE0-D3(BJ)": 2.04, "r²SCAN-D4": 2.23, "B2GP-PLYP-D3(BJ)": 1.9, "CCSD(T)": 1.88}, {"member": "e⁻ + Si(CF3)F2 → Si(CF3)F + F⁻ (X = CF3, trifluoromethyl)", "ωB97M-V": 1.5, "PBE0-D3(BJ)": 1.83, "r²SCAN-D4": 2.03, "B2GP-PLYP-D3(BJ)": 1.67, "CCSD(T)": 1.64}, {"member": "e⁻ + Si(vinyl)F2 → Si(vinyl)F + F⁻ (X = vinyl, vinyl)", "ωB97M-V": 1.53, "PBE0-D3(BJ)": 1.83, "r²SCAN-D4": 2.03, "B2GP-PLYP-D3(BJ)": 1.69, "CCSD(T)": 1.68}, {"member": "e⁻ + SiPhF2 → SiPhF + F⁻ (X = Ph)", "ωB97M-V": 1.54, "PBE0-D3(BJ)": 1.84, "r²SCAN-D4": 2.03, "B2GP-PLYP-D3(BJ)": 1.69, "CCSD(T)": 1.68}, {"member": "e⁻ + Si(SiH3)F2 → Si(SiH3)F + F⁻ (X = SiH3, silyl)", "ωB97M-V": 1.93, "PBE0-D3(BJ)": 2.19, "r²SCAN-D4": 2.38, "B2GP-PLYP-D3(BJ)": 2.08, "CCSD(T)": 2.04}, {"member": "e⁻ + Si(SiMe3)F2 → Si(SiMe3)F + F⁻ (X = SiMe3, trimethylsilyl)", "ωB97M-V": 2.13, "PBE0-D3(BJ)": 2.39, "r²SCAN-D4": 2.57, "B2GP-PLYP-D3(BJ)": 2.26, "CCSD(T)": 2.2}, {"member": "e⁻ + SiF3 → SiF2 + F⁻ (X = F)", "ωB97M-V": 0.94, "PBE0-D3(BJ)": 1.29, "r²SCAN-D4": 1.5, "B2GP-PLYP-D3(BJ)": 1.16, "CCSD(T)": 1.16}, {"member": "e⁻ + SiF2Cl → SiFCl + F⁻ (X = Cl)", "ωB97M-V": 1.06, "PBE0-D3(BJ)": 1.37, "r²SCAN-D4": 1.57, "B2GP-PLYP-D3(BJ)": 1.25, "CCSD(T)": 1.24}, {"member": "e⁻ + SiF2Br → SiFBr + F⁻ (X = Br)", "ωB97M-V": 1.09, "PBE0-D3(BJ)": 1.38, "r²SCAN-D4": 1.57, "B2GP-PLYP-D3(BJ)": 1.26, "CCSD(T)": 1.25}, {"member": "e⁻ + SiF2I → SiFI + F⁻ (X = I)", "ωB97M-V": 1.17, "PBE0-D3(BJ)": 1.44, "r²SCAN-D4": 1.62, "B2GP-PLYP-D3(BJ)": 1.32, "CCSD(T)": 1.32}, {"member": "e⁻ + SiF2(NCO) → SiF(NCO) + F⁻ (X = NCO, isocyanato)", "ωB97M-V": 1.12, "PBE0-D3(BJ)": 1.44, "r²SCAN-D4": 1.63, "B2GP-PLYP-D3(BJ)": 1.31, "CCSD(T)": 1.31}, {"member": "e⁻ + SiF2(NH2) → SiF(NH2) + F⁻ (X = NH2, amido)", "ωB97M-V": 1.01, "PBE0-D3(BJ)": 1.32, "r²SCAN-D4": 1.5, "B2GP-PLYP-D3(BJ)": 1.19, "CCSD(T)": 1.18}, {"member": "e⁻ + SiF2(NHMe) → SiF(NHMe) + F⁻ (X = NHMe, methylamido)", "ωB97M-V": 0.98, "PBE0-D3(BJ)": 1.28, "r²SCAN-D4": 1.45, "B2GP-PLYP-D3(BJ)": 1.14, "CCSD(T)": 1.13}, {"member": "e⁻ + SiF2(NHtBu) → SiF(NHtBu) + F⁻ (X = NHtBu, tert-butylamido)", "ωB97M-V": 1.03, "PBE0-D3(BJ)": 1.32, "r²SCAN-D4": 1.5, "B2GP-PLYP-D3(BJ)": 1.18, "CCSD(T)": 1.17}, {"member": "e⁻ + SiF2(NMe2) → SiF(NMe2) + F⁻ (X = NMe2, dimethylamido)", "ωB97M-V": 0.98, "PBE0-D3(BJ)": 1.26, "r²SCAN-D4": 1.43, "B2GP-PLYP-D3(BJ)": 1.12, "CCSD(T)": 1.11}, {"member": "e⁻ + SiF2(NEtMe) → SiF(NEtMe) + F⁻ (X = NEtMe, ethylmethylamido)", "ωB97M-V": 0.98, "PBE0-D3(BJ)": 1.26, "r²SCAN-D4": 1.43, "B2GP-PLYP-D3(BJ)": 1.13, "CCSD(T)": 1.11}, {"member": "e⁻ + SiF2(NEt2) → SiF(NEt2) + F⁻ (X = NEt2, diethylamido)", "ωB97M-V": 1.0, "PBE0-D3(BJ)": 1.28, "r²SCAN-D4": 1.45, "B2GP-PLYP-D3(BJ)": 1.14, "CCSD(T)": 1.13}, {"member": "e⁻ + SiF2(NiPr2) → SiF(NiPr2) + F⁻ (X = NiPr2, diisopropylamido)", "ωB97M-V": 1.01, "PBE0-D3(BJ)": 1.29, "r²SCAN-D4": 1.47, "B2GP-PLYP-D3(BJ)": 1.15}, {"member": "e⁻ + SiF2(OH) → SiF(OH) + F⁻ (X = OH, hydroxo)", "ωB97M-V": 0.97, "PBE0-D3(BJ)": 1.3, "r²SCAN-D4": 1.51, "B2GP-PLYP-D3(BJ)": 1.17, "CCSD(T)": 1.17}, {"member": "e⁻ + SiF2(OMe) → SiF(OMe) + F⁻ (X = OMe, methoxo)", "ωB97M-V": 0.95, "PBE0-D3(BJ)": 1.27, "r²SCAN-D4": 1.46, "B2GP-PLYP-D3(BJ)": 1.14, "CCSD(T)": 1.14}, {"member": "e⁻ + SiF2(OEt) → SiF(OEt) + F⁻ (X = OEt, ethoxo)", "ωB97M-V": 0.96, "PBE0-D3(BJ)": 1.29, "r²SCAN-D4": 1.48, "B2GP-PLYP-D3(BJ)": 1.15, "CCSD(T)": 1.15}, {"member": "e⁻ + SiF2(OiPr) → SiF(OiPr) + F⁻ (X = OiPr, isopropoxo)", "ωB97M-V": 0.96, "PBE0-D3(BJ)": 1.29, "r²SCAN-D4": 1.48, "B2GP-PLYP-D3(BJ)": 1.15, "CCSD(T)": 1.15}, {"member": "e⁻ + SiF2(OtBu) → SiF(OtBu) + F⁻ (X = OtBu, tert-butoxo)", "ωB97M-V": 0.99, "PBE0-D3(BJ)": 1.32, "r²SCAN-D4": 1.51, "B2GP-PLYP-D3(BJ)": 1.17, "CCSD(T)": 1.17}, {"member": "e⁻ + SiF2(OSiH3) → SiF(OSiH3) + F⁻ (X = OSiH3, siloxo)", "ωB97M-V": 1.01, "PBE0-D3(BJ)": 1.35, "r²SCAN-D4": 1.55, "B2GP-PLYP-D3(BJ)": 1.22, "CCSD(T)": 1.22}, {"member": "e⁻ + SiF2(OSiMe3) → SiF(OSiMe3) + F⁻ (X = OSiMe3, trimethylsiloxo)", "ωB97M-V": 1.04, "PBE0-D3(BJ)": 1.37, "r²SCAN-D4": 1.57, "B2GP-PLYP-D3(BJ)": 1.24, "CCSD(T)": 1.23}, {"member": "e⁻ + SiF2(SH) → SiF(SH) + F⁻ (X = SH, sulfanyl)", "ωB97M-V": 1.12, "PBE0-D3(BJ)": 1.41, "r²SCAN-D4": 1.58, "B2GP-PLYP-D3(BJ)": 1.28, "CCSD(T)": 1.28}, {"member": "e⁻ + SiF2(SMe) → SiF(SMe) + F⁻ (X = SMe, methanethiolato)", "ωB97M-V": 1.13, "PBE0-D3(BJ)": 1.4, "r²SCAN-D4": 1.57, "B2GP-PLYP-D3(BJ)": 1.28, "CCSD(T)": 1.27}], "agreement": {"margin": 0.05, "all methods": {"on_each_member's_sign": {"agree": 35, "disagree": 0}, "on_each_pair's_order": {"agree": 441, "disagree": 0, "too_close_to_tell": 154}}, "PBE0-D3(BJ) against ωB97M-V": {"on_each_member's_sign": {"agree": 35, "disagree": 0}, "on_each_pair's_order": {"agree": 446, "disagree": 0, "too_close_to_tell": 149}, "mean_difference": 0.3, "mean_absolute_difference_as_percent_of_the_mean_size": 23.5, "mean_absolute_difference_in_changes_between_members_as_percent_of_their_mean_size": 7.4}, "r²SCAN-D4 against ωB97M-V": {"on_each_member's_sign": {"agree": 35, "disagree": 0}, "on_each_pair's_order": {"agree": 442, "disagree": 0, "too_close_to_tell": 153}, "mean_difference": 0.488, "mean_absolute_difference_as_percent_of_the_mean_size": 38.3, "mean_absolute_difference_in_changes_between_members_as_percent_of_their_mean_size": 9.6}, "B2GP-PLYP-D3(BJ) against ωB97M-V": {"on_each_member's_sign": {"agree": 35, "disagree": 0}, "on_each_pair's_order": {"agree": 448, "disagree": 0, "too_close_to_tell": 147}, "mean_difference": 0.169, "mean_absolute_difference_as_percent_of_the_mean_size": 13.2, "mean_absolute_difference_in_changes_between_members_as_percent_of_their_mean_size": 6.3}, "CCSD(T) against ωB97M-V": {"on_each_member's_sign": {"agree": 34, "disagree": 0}, "on_each_pair's_order": {"agree": 429, "disagree": 0, "too_close_to_tell": 132}, "mean_difference": 0.156, "mean_absolute_difference_as_percent_of_the_mean_size": 12.2, "mean_absolute_difference_in_changes_between_members_as_percent_of_their_mean_size": 9.7}}}, {"quantity": "the threshold at 0 K of dissociative ionisation, in eV", "methods_and_checks": ["A threshold is the least energy that an electron has to bring for the parts at rest, with no barrier or resonance calculated, and a negative one means that the step gives out energy. Single points in PySCF, in a triple-zeta basis with diffuse functions (quadruple zeta for CCSD(T)), on ωB97X-D3(BJ) structures, with a shared spin–orbit shift and, unless the value is vertical, zero-point energy. A member may never have been made. Each ion has the lowest form that any start reached. Other isomers weren't searched for, and may lie lower. The check that follows covers only the members that are marked as within it. On 16 measured thresholds of dissociative ionisation (of halomethanes, three hydrides and three carbonyls), ωB97M-V is off by a mean of 0.25 eV (2.1%), which passes the limit of 3% that was set beforehand, as do its trends."], "members": [{"member": "e⁻ + SiCpF2 → SiCpF⁺ + F + 2 e⁻ (X = Cp)", "ωB97M-V": 12.43, "PBE0-D3(BJ)": 12.34, "r²SCAN-D4": 12.52, "B2GP-PLYP-D3(BJ)": 12.62, "CCSD(T)": 12.71}, {"member": "e⁻ + SiHF2 → SiHF⁺ + F + 2 e⁻ (X = H)", "ωB97M-V": 14.49, "PBE0-D3(BJ)": 14.55, "r²SCAN-D4": 14.71, "B2GP-PLYP-D3(BJ)": 14.57, "CCSD(T)": 14.68}, {"member": "e⁻ + SiMeF2 → SiMeF⁺ + F + 2 e⁻ (X = Me)", "ωB97M-V": 13.81, "PBE0-D3(BJ)": 13.85, "r²SCAN-D4": 13.99, "B2GP-PLYP-D3(BJ)": 13.91, "CCSD(T)": 14.03}, {"member": "e⁻ + SiEtF2 → SiEtF⁺ + F + 2 e⁻ (X = Et)", "ωB97M-V": 13.56, "PBE0-D3(BJ)": 13.58, "r²SCAN-D4": 13.73, "B2GP-PLYP-D3(BJ)": 13.66, "CCSD(T)": 13.79}, {"member": "e⁻ + Si(nPr)F2 → Si(nPr)F⁺ + F + 2 e⁻ (X = nPr, propyl)", "ωB97M-V": 13.33, "PBE0-D3(BJ)": 13.29, "r²SCAN-D4": 13.44, "B2GP-PLYP-D3(BJ)": 13.44, "CCSD(T)": 13.57}, {"member": "e⁻ + Si(iPr)F2 → Si(iPr)F⁺ + F + 2 e⁻ (X = iPr, isopropyl)", "ωB97M-V": 13.31, "PBE0-D3(BJ)": 13.32, "r²SCAN-D4": 13.47, "B2GP-PLYP-D3(BJ)": 13.42, "CCSD(T)": 13.57}, {"member": "e⁻ + Si(nBu)F2 → Si(nBu)F⁺ + F + 2 e⁻ (X = nBu, butyl)", "ωB97M-V": 13.09, "PBE0-D3(BJ)": 12.96, "r²SCAN-D4": 13.09, "B2GP-PLYP-D3(BJ)": 13.16, "CCSD(T)": 13.29}, {"member": "e⁻ + Si(iBu)F2 → Si(iBu)F⁺ + F + 2 e⁻ (X = iBu, isobutyl)", "ωB97M-V": 13.23, "PBE0-D3(BJ)": 13.16, "r²SCAN-D4": 13.31, "B2GP-PLYP-D3(BJ)": 13.34, "CCSD(T)": 13.46}, {"member": "e⁻ + Si(tBu)F2 → Si(tBu)F⁺ + F + 2 e⁻ (X = tBu, tert-butyl)", "ωB97M-V": 13.1, "PBE0-D3(BJ)": 13.1, "r²SCAN-D4": 13.26, "B2GP-PLYP-D3(BJ)": 13.23, "CCSD(T)": 13.37}, {"member": "e⁻ + Si(CF3)F2 → Si(CF3)F⁺ + F + 2 e⁻ (X = CF3, trifluoromethyl)", "ωB97M-V": 14.53, "PBE0-D3(BJ)": 14.57, "r²SCAN-D4": 14.73, "B2GP-PLYP-D3(BJ)": 14.73, "CCSD(T)": 14.85}, {"member": "e⁻ + Si(vinyl)F2 → Si(vinyl)F⁺ + F + 2 e⁻ (X = vinyl, vinyl)", "ωB97M-V": 13.62, "PBE0-D3(BJ)": 13.62, "r²SCAN-D4": 13.77, "B2GP-PLYP-D3(BJ)": 13.68, "CCSD(T)": 13.83}, {"member": "e⁻ + SiPhF2 → SiPhF⁺ + F + 2 e⁻ (X = Ph)", "ωB97M-V": 13.29, "PBE0-D3(BJ)": 13.24, "r²SCAN-D4": 13.37, "B2GP-PLYP-D3(BJ)": 13.31, "CCSD(T)": 13.47}, {"member": "e⁻ + Si(SiH3)F2 → Si(SiH3)F⁺ + F + 2 e⁻ (X = SiH3, silyl)", "ωB97M-V": 13.46, "PBE0-D3(BJ)": 13.53, "r²SCAN-D4": 13.72, "B2GP-PLYP-D3(BJ)": 13.54, "CCSD(T)": 13.66}, {"member": "e⁻ + Si(SiMe3)F2 → Si(SiMe3)F⁺ + F + 2 e⁻ (X = SiMe3, trimethylsilyl)", "ωB97M-V": 12.73, "PBE0-D3(BJ)": 12.77, "r²SCAN-D4": 12.94, "B2GP-PLYP-D3(BJ)": 12.83, "CCSD(T)": 12.95}, {"member": "e⁻ + SiF3 → SiF2⁺ + F + 2 e⁻ (X = F)", "ωB97M-V": 15.06, "PBE0-D3(BJ)": 15.12, "r²SCAN-D4": 15.23, "B2GP-PLYP-D3(BJ)": 15.15, "CCSD(T)": 15.27}, {"member": "e⁻ + SiF2Cl → SiFCl⁺ + F + 2 e⁻ (X = Cl)", "ωB97M-V": 14.51, "PBE0-D3(BJ)": 14.55, "r²SCAN-D4": 14.67, "B2GP-PLYP-D3(BJ)": 14.59, "CCSD(T)": 14.7}, {"member": "e⁻ + SiF2Br → SiFBr⁺ + F + 2 e⁻ (X = Br)", "ωB97M-V": 14.3, "PBE0-D3(BJ)": 14.32, "r²SCAN-D4": 14.45, "B2GP-PLYP-D3(BJ)": 14.36, "CCSD(T)": 14.47}, {"member": "e⁻ + SiF2I → SiFI⁺ + F + 2 e⁻ (X = I)", "ωB97M-V": 13.98, "PBE0-D3(BJ)": 13.98, "r²SCAN-D4": 14.11, "B2GP-PLYP-D3(BJ)": 14.01, "CCSD(T)": 14.09}, {"member": "e⁻ + SiF2(NCO) → SiF(NCO)⁺ + F + 2 e⁻ (X = NCO, isocyanato)", "ωB97M-V": 14.28, "PBE0-D3(BJ)": 14.32, "r²SCAN-D4": 14.44, "B2GP-PLYP-D3(BJ)": 14.36, "CCSD(T)": 14.48}, {"member": "e⁻ + SiF2(NH2) → SiF(NH2)⁺ + F + 2 e⁻ (X = NH2, amido)", "ωB97M-V": 13.72, "PBE0-D3(BJ)": 13.72, "r²SCAN-D4": 13.84, "B2GP-PLYP-D3(BJ)": 13.76, "CCSD(T)": 13.87}, {"member": "e⁻ + SiF2(NHMe) → SiF(NHMe)⁺ + F + 2 e⁻ (X = NHMe, methylamido)", "ωB97M-V": 13.43, "PBE0-D3(BJ)": 13.41, "r²SCAN-D4": 13.52, "B2GP-PLYP-D3(BJ)": 13.44, "CCSD(T)": 13.55}, {"member": "e⁻ + SiF2(NHtBu) → SiF(NHtBu)⁺ + F + 2 e⁻ (X = NHtBu, tert-butylamido)", "ωB97M-V": 13.1, "PBE0-D3(BJ)": 13.04, "r²SCAN-D4": 13.16, "B2GP-PLYP-D3(BJ)": 13.13, "CCSD(T)": 13.26}, {"member": "e⁻ + SiF2(NMe2) → SiF(NMe2)⁺ + F + 2 e⁻ (X = NMe2, dimethylamido)", "ωB97M-V": 13.27, "PBE0-D3(BJ)": 13.23, "r²SCAN-D4": 13.33, "B2GP-PLYP-D3(BJ)": 13.25, "CCSD(T)": 13.36}, {"member": "e⁻ + SiF2(NEtMe) → SiF(NEtMe)⁺ + F + 2 e⁻ (X = NEtMe, ethylmethylamido)", "ωB97M-V": 12.93, "PBE0-D3(BJ)": 13.04, "r²SCAN-D4": 13.23, "B2GP-PLYP-D3(BJ)": 13.16, "CCSD(T)": 13.22}, {"member": "e⁻ + SiF2(NEt2) → SiF(NEt2)⁺ + F + 2 e⁻ (X = NEt2, diethylamido)", "ωB97M-V": 12.84, "PBE0-D3(BJ)": 12.94, "r²SCAN-D4": 13.12, "B2GP-PLYP-D3(BJ)": 13.05, "CCSD(T)": 13.11}, {"member": "e⁻ + SiF2(NiPr2) → SiF(NiPr2)⁺ + F + 2 e⁻ (X = NiPr2, diisopropylamido)", "ωB97M-V": 12.64, "PBE0-D3(BJ)": 12.67, "r²SCAN-D4": 12.85, "B2GP-PLYP-D3(BJ)": 12.84}, {"member": "e⁻ + SiF2(OH) → SiF(OH)⁺ + F + 2 e⁻ (X = OH, hydroxo)", "ωB97M-V": 14.22, "PBE0-D3(BJ)": 14.26, "r²SCAN-D4": 14.36, "B2GP-PLYP-D3(BJ)": 14.29, "CCSD(T)": 14.42}, {"member": "e⁻ + SiF2(OMe) → SiF(OMe)⁺ + F + 2 e⁻ (X = OMe, methoxo)", "ωB97M-V": 13.84, "PBE0-D3(BJ)": 13.87, "r²SCAN-D4": 13.97, "B2GP-PLYP-D3(BJ)": 13.89, "CCSD(T)": 14.02}, {"member": "e⁻ + SiF2(OEt) → SiF(OEt)⁺ + F + 2 e⁻ (X = OEt, ethoxo)", "ωB97M-V": 13.69, "PBE0-D3(BJ)": 13.69, "r²SCAN-D4": 13.79, "B2GP-PLYP-D3(BJ)": 13.74, "CCSD(T)": 13.88}, {"member": "e⁻ + SiF2(OiPr) → SiF(OiPr)⁺ + F + 2 e⁻ (X = OiPr, isopropoxo)", "ωB97M-V": 13.56, "PBE0-D3(BJ)": 13.56, "r²SCAN-D4": 13.65, "B2GP-PLYP-D3(BJ)": 13.61, "CCSD(T)": 13.76}, {"member": "e⁻ + SiF2(OtBu) → SiF(OtBu)⁺ + F + 2 e⁻ (X = OtBu, tert-butoxo)", "ωB97M-V": 13.45, "PBE0-D3(BJ)": 13.44, "r²SCAN-D4": 13.53, "B2GP-PLYP-D3(BJ)": 13.48, "CCSD(T)": 13.64}, {"member": "e⁻ + SiF2(OSiH3) → SiF(OSiH3)⁺ + F + 2 e⁻ (X = OSiH3, siloxo)", "ωB97M-V": 13.89, "PBE0-D3(BJ)": 13.92, "r²SCAN-D4": 14.05, "B2GP-PLYP-D3(BJ)": 13.95, "CCSD(T)": 14.08}, {"member": "e⁻ + SiF2(OSiMe3) → SiF(OSiMe3)⁺ + F + 2 e⁻ (X = OSiMe3, trimethylsiloxo)", "ωB97M-V": 13.48, "PBE0-D3(BJ)": 13.46, "r²SCAN-D4": 13.59, "B2GP-PLYP-D3(BJ)": 13.54, "CCSD(T)": 13.69}, {"member": "e⁻ + SiF2(SH) → SiF(SH)⁺ + F + 2 e⁻ (X = SH, sulfanyl)", "ωB97M-V": 13.87, "PBE0-D3(BJ)": 13.88, "r²SCAN-D4": 14.01, "B2GP-PLYP-D3(BJ)": 13.92, "CCSD(T)": 14.04}, {"member": "e⁻ + SiF2(SMe) → SiF(SMe)⁺ + F + 2 e⁻ (X = SMe, methanethiolato)", "ωB97M-V": 13.51, "PBE0-D3(BJ)": 13.49, "r²SCAN-D4": 13.61, "B2GP-PLYP-D3(BJ)": 13.55, "CCSD(T)": 13.66}], "agreement": {"margin": 0.05, "all methods": {"on_each_member's_sign": {"agree": 35, "disagree": 0}, "on_each_pair's_order": {"agree": 542, "disagree": 4, "too_close_to_tell": 49}}, "PBE0-D3(BJ) against ωB97M-V": {"on_each_member's_sign": {"agree": 35, "disagree": 0}, "on_each_pair's_order": {"agree": 558, "disagree": 1, "too_close_to_tell": 36}, "mean_difference": 0.00686, "mean_absolute_difference_as_percent_of_the_mean_size": 0.3, "mean_absolute_difference_in_changes_between_members_as_percent_of_their_mean_size": 8.4}, "r²SCAN-D4 against ωB97M-V": {"on_each_member's_sign": {"agree": 35, "disagree": 0}, "on_each_pair's_order": {"agree": 553, "disagree": 3, "too_close_to_tell": 39}, "mean_difference": 0.143, "mean_absolute_difference_as_percent_of_the_mean_size": 1.1, "mean_absolute_difference_in_changes_between_members_as_percent_of_their_mean_size": 10.8}, "B2GP-PLYP-D3(BJ) against ωB97M-V": {"on_each_member's_sign": {"agree": 35, "disagree": 0}, "on_each_pair's_order": {"agree": 555, "disagree": 0, "too_close_to_tell": 40}, "mean_difference": 0.0846, "mean_absolute_difference_as_percent_of_the_mean_size": 0.6, "mean_absolute_difference_in_changes_between_members_as_percent_of_their_mean_size": 9.6}, "CCSD(T) against ωB97M-V": {"on_each_member's_sign": {"agree": 34, "disagree": 0}, "on_each_pair's_order": {"agree": 518, "disagree": 0, "too_close_to_tell": 43}, "mean_difference": 0.203, "mean_absolute_difference_as_percent_of_the_mean_size": 1.5, "mean_absolute_difference_in_changes_between_members_as_percent_of_their_mean_size": 8.6}}}, {"quantity": "the threshold at 0 K of dissociative attachment, with the electron on what remains, in eV", "methods_and_checks": ["A threshold is the least energy that an electron has to bring for the parts at rest, with no barrier or resonance calculated, and a negative one means that the step gives out energy. Single points in PySCF, in a triple-zeta basis with diffuse functions (quadruple zeta for CCSD(T)), on ωB97X-D3(BJ) structures, with a shared spin–orbit shift and, unless the value is vertical, zero-point energy. A member may never have been made. Each ion has the lowest form that any start reached. Other isomers weren't searched for, and may lie lower. Thresholds of attachment aren't checked against measurements."], "members": [{"member": "e⁻ + SiCpF2 → SiCpF⁻ (rearranged) + F (X = Cp)", "note": "SiCpF⁻ has 2 stretched or broken Si–C bonds (2.73, 3.47 Å). So this value isn't comparable with an intact ion's.", "ωB97M-V": 4.16, "PBE0-D3(BJ)": 4.08, "r²SCAN-D4": 4.24, "B2GP-PLYP-D3(BJ)": 4.23, "CCSD(T)": 4.25}, {"member": "e⁻ + SiHF2 → SiHF⁻ + F (X = H)", "ωB97M-V": 4.42, "PBE0-D3(BJ)": 4.35, "r²SCAN-D4": 4.53, "B2GP-PLYP-D3(BJ)": 4.56, "CCSD(T)": 4.51}, {"member": "e⁻ + SiMeF2 → SiMeF⁻ + F (X = Me)", "ωB97M-V": 4.75, "PBE0-D3(BJ)": 4.7, "r²SCAN-D4": 4.88, "B2GP-PLYP-D3(BJ)": 4.87, "CCSD(T)": 4.81}, {"member": "e⁻ + SiEtF2 → SiEtF⁻ + F (X = Et)", "ωB97M-V": 4.7, "PBE0-D3(BJ)": 4.65, "r²SCAN-D4": 4.82, "B2GP-PLYP-D3(BJ)": 4.81, "CCSD(T)": 4.75}, {"member": "e⁻ + Si(nPr)F2 → Si(nPr)F⁻ + F (X = nPr, propyl)", "ωB97M-V": 4.66, "PBE0-D3(BJ)": 4.62, "r²SCAN-D4": 4.78, "B2GP-PLYP-D3(BJ)": 4.77, "CCSD(T)": 4.71}, {"member": "e⁻ + Si(iPr)F2 → Si(iPr)F⁻ + F (X = iPr, isopropyl)", "ωB97M-V": 4.65, "PBE0-D3(BJ)": 4.59, "r²SCAN-D4": 4.75, "B2GP-PLYP-D3(BJ)": 4.74, "CCSD(T)": 4.69}, {"member": "e⁻ + Si(nBu)F2 → Si(nBu)F⁻ + F (X = nBu, butyl)", "ωB97M-V": 4.69, "PBE0-D3(BJ)": 4.66, "r²SCAN-D4": 4.81, "B2GP-PLYP-D3(BJ)": 4.8, "CCSD(T)": 4.73}, {"member": "e⁻ + Si(iBu)F2 → Si(iBu)F⁻ + F (X = iBu, isobutyl)", "ωB97M-V": 4.67, "PBE0-D3(BJ)": 4.62, "r²SCAN-D4": 4.77, "B2GP-PLYP-D3(BJ)": 4.77, "CCSD(T)": 4.7}, {"member": "e⁻ + Si(tBu)F2 → Si(tBu)F⁻ + F (X = tBu, tert-butyl)", "ωB97M-V": 4.62, "PBE0-D3(BJ)": 4.56, "r²SCAN-D4": 4.72, "B2GP-PLYP-D3(BJ)": 4.72, "CCSD(T)": 4.65}, {"member": "e⁻ + Si(CF3)F2 → Si(CF3)F⁻ + F (X = CF3, trifluoromethyl)", "ωB97M-V": 3.55, "PBE0-D3(BJ)": 3.54, "r²SCAN-D4": 3.71, "B2GP-PLYP-D3(BJ)": 3.65, "CCSD(T)": 3.61}, {"member": "e⁻ + Si(vinyl)F2 → Si(vinyl)F⁻ + F (X = vinyl, vinyl)", "ωB97M-V": 4.24, "PBE0-D3(BJ)": 4.16, "r²SCAN-D4": 4.3, "B2GP-PLYP-D3(BJ)": 4.37, "CCSD(T)": 4.33}, {"member": "e⁻ + SiPhF2 → SiPhF⁻ + F (X = Ph)", "ωB97M-V": 4.15, "PBE0-D3(BJ)": 4.08, "r²SCAN-D4": 4.21, "B2GP-PLYP-D3(BJ)": 4.31, "CCSD(T)": 4.21}, {"member": "e⁻ + Si(SiH3)F2 → Si(SiH3)F⁻ + F (X = SiH3, silyl)", "ωB97M-V": 4.06, "PBE0-D3(BJ)": 3.97, "r²SCAN-D4": 4.12, "B2GP-PLYP-D3(BJ)": 4.18, "CCSD(T)": 4.1}, {"member": "e⁻ + Si(SiMe3)F2 → Si(SiMe3)F⁻ + F (X = SiMe3, trimethylsilyl)", "ωB97M-V": 4.44, "PBE0-D3(BJ)": 4.38, "r²SCAN-D4": 4.52, "B2GP-PLYP-D3(BJ)": 4.52, "CCSD(T)": 4.42}, {"member": "e⁻ + SiF3 → SiF2⁻ + F (X = F)", "ωB97M-V": 4.07, "PBE0-D3(BJ)": 4.05, "r²SCAN-D4": 4.29, "B2GP-PLYP-D3(BJ)": 4.24, "CCSD(T)": 4.25}, {"member": "e⁻ + SiF2Cl → SiFCl⁻ + F (X = Cl)", "ωB97M-V": 3.73, "PBE0-D3(BJ)": 3.69, "r²SCAN-D4": 3.91, "B2GP-PLYP-D3(BJ)": 3.85, "CCSD(T)": 3.85}, {"member": "e⁻ + SiF2Br → SiFBr⁻ + F (X = Br)", "ωB97M-V": 3.59, "PBE0-D3(BJ)": 3.54, "r²SCAN-D4": 3.76, "B2GP-PLYP-D3(BJ)": 3.7, "CCSD(T)": 3.68}, {"member": "e⁻ + SiF2I → SiFI⁻ + F (X = I)", "ωB97M-V": 3.43, "PBE0-D3(BJ)": 3.38, "r²SCAN-D4": 3.58, "B2GP-PLYP-D3(BJ)": 3.54, "CCSD(T)": 3.51}, {"member": "e⁻ + SiF2(NCO) → SiF(NCO)⁻ + F (X = NCO, isocyanato)", "ωB97M-V": 3.78, "PBE0-D3(BJ)": 3.74, "r²SCAN-D4": 3.96, "B2GP-PLYP-D3(BJ)": 3.89, "CCSD(T)": 3.86}, {"member": "e⁻ + SiF2(NH2) → SiF(NH2)⁻ + F (X = NH2, amido)", "ωB97M-V": 4.75, "PBE0-D3(BJ)": 4.72, "r²SCAN-D4": 4.93, "B2GP-PLYP-D3(BJ)": 4.88, "CCSD(T)": 4.85}, {"member": "e⁻ + SiF2(NHtBu) → SiF(NHtBu)⁻ + F (X = NHtBu, tert-butylamido)", "ωB97M-V": 4.71, "PBE0-D3(BJ)": 4.68, "r²SCAN-D4": 4.85, "B2GP-PLYP-D3(BJ)": 4.84, "CCSD(T)": 4.78}, {"member": "e⁻ + SiF2(NEtMe) → SiF(NEtMe)⁻ + F (X = NEtMe, ethylmethylamido)", "ωB97M-V": 4.69, "PBE0-D3(BJ)": 4.63, "r²SCAN-D4": 4.83, "B2GP-PLYP-D3(BJ)": 4.81, "CCSD(T)": 4.77}, {"member": "e⁻ + SiF2(NiPr2) → SiF(NiPr2)⁻ + F (X = NiPr2, diisopropylamido)", "ωB97M-V": 4.67, "PBE0-D3(BJ)": 4.61, "r²SCAN-D4": 4.8, "B2GP-PLYP-D3(BJ)": 4.8}, {"member": "e⁻ + SiF2(OH) → SiF(OH)⁻ + F (X = OH, hydroxo)", "ωB97M-V": 4.46, "PBE0-D3(BJ)": 4.44, "r²SCAN-D4": 4.66, "B2GP-PLYP-D3(BJ)": 4.62, "CCSD(T)": 4.6}, {"member": "e⁻ + SiF2(OMe) → SiF(OMe)⁻ + F (X = OMe, methoxo)", "ωB97M-V": 4.41, "PBE0-D3(BJ)": 4.37, "r²SCAN-D4": 4.58, "B2GP-PLYP-D3(BJ)": 4.56, "CCSD(T)": 4.54}, {"member": "e⁻ + SiF2(OEt) → SiF(OEt)⁻ + F (X = OEt, ethoxo)", "ωB97M-V": 4.41, "PBE0-D3(BJ)": 4.38, "r²SCAN-D4": 4.58, "B2GP-PLYP-D3(BJ)": 4.57, "CCSD(T)": 4.54}, {"member": "e⁻ + SiF2(OiPr) → SiF(OiPr)⁻ + F (X = OiPr, isopropoxo)", "ωB97M-V": 4.4, "PBE0-D3(BJ)": 4.37, "r²SCAN-D4": 4.57, "B2GP-PLYP-D3(BJ)": 4.55, "CCSD(T)": 4.51}, {"member": "e⁻ + SiF2(OtBu) → SiF(OtBu)⁻ + F (X = OtBu, tert-butoxo)", "ωB97M-V": 4.5, "PBE0-D3(BJ)": 4.47, "r²SCAN-D4": 4.67, "B2GP-PLYP-D3(BJ)": 4.66, "CCSD(T)": 4.61}, {"member": "e⁻ + SiF2(OSiH3) → SiF(OSiH3)⁻ + F (X = OSiH3, siloxo)", "ωB97M-V": 4.2, "PBE0-D3(BJ)": 4.19, "r²SCAN-D4": 4.38, "B2GP-PLYP-D3(BJ)": 4.38, "CCSD(T)": 4.35}, {"member": "e⁻ + SiF2(OSiMe3) → SiF(OSiMe3)⁻ + F (X = OSiMe3, trimethylsiloxo)", "ωB97M-V": 4.37, "PBE0-D3(BJ)": 4.39, "r²SCAN-D4": 4.57, "B2GP-PLYP-D3(BJ)": 4.54, "CCSD(T)": 4.5}, {"member": "e⁻ + SiF2(SH) → SiF(SH)⁻ + F (X = SH, sulfanyl)", "ωB97M-V": 3.96, "PBE0-D3(BJ)": 3.9, "r²SCAN-D4": 4.1, "B2GP-PLYP-D3(BJ)": 4.06, "CCSD(T)": 4.04}, {"member": "e⁻ + SiF2(SMe) → SiF(SMe)⁻ + F (X = SMe, methanethiolato)", "ωB97M-V": 4.02, "PBE0-D3(BJ)": 3.96, "r²SCAN-D4": 4.15, "B2GP-PLYP-D3(BJ)": 4.12, "CCSD(T)": 4.08}], "agreement": {"margin": 0.05, "all methods": {"on_each_member's_sign": {"agree": 32, "disagree": 0}, "on_each_pair's_order": {"agree": 420, "disagree": 2, "too_close_to_tell": 74}}, "PBE0-D3(BJ) against ωB97M-V": {"on_each_member's_sign": {"agree": 32, "disagree": 0}, "on_each_pair's_order": {"agree": 427, "disagree": 0, "too_close_to_tell": 69}, "mean_difference": -0.045, "mean_absolute_difference_as_percent_of_the_mean_size": 1.1, "mean_absolute_difference_in_changes_between_members_as_percent_of_their_mean_size": 6.0}, "r²SCAN-D4 against ωB97M-V": {"on_each_member's_sign": {"agree": 32, "disagree": 0}, "on_each_pair's_order": {"agree": 424, "disagree": 1, "too_close_to_tell": 71}, "mean_difference": 0.138, "mean_absolute_difference_as_percent_of_the_mean_size": 3.2, "mean_absolute_difference_in_changes_between_members_as_percent_of_their_mean_size": 11.6}, "B2GP-PLYP-D3(BJ) against ωB97M-V": {"on_each_member's_sign": {"agree": 32, "disagree": 0}, "on_each_pair's_order": {"agree": 429, "disagree": 0, "too_close_to_tell": 67}, "mean_difference": 0.125, "mean_absolute_difference_as_percent_of_the_mean_size": 2.9, "mean_absolute_difference_in_changes_between_members_as_percent_of_their_mean_size": 7.4}, "CCSD(T) against ωB97M-V": {"on_each_member's_sign": {"agree": 31, "disagree": 0}, "on_each_pair's_order": {"agree": 402, "disagree": 1, "too_close_to_tell": 62}, "mean_difference": 0.0823, "mean_absolute_difference_as_percent_of_the_mean_size": 1.9, "mean_absolute_difference_in_changes_between_members_as_percent_of_their_mean_size": 11.0}}}]}